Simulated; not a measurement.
{"formula": "CuCd2InS4", "space_group": "I-42m", "property": "piezoelectric response", "method": {"name": "r²SCAN, from the Berry phases and stresses of strained cells, the Born charges and the vibrations at Γ, at 0 K", "program": "dft", "known_error": "In our tests of r²SCAN on three crystals like wurtzite, d₃₃ was 2 to 20% from the measured one, and a soft crystal's coefficients, or those whose electrons' and atoms' parts largely cancel, can be much further off."}, "notes": ["The coefficients are the independent ones of one domain, in Voigt's notation, with x along a and y in the plane of a and b. e is for a held strain, and d for a free crystal.", "The remaining notes are on the crystal's structure and ground state.", "r²SCAN puts Cu's and Ag's filled d levels too high, so such a compound's gap is typically 0.6 to 1.1 eV too narrow, and can close."], "values": {"largest_longitudinal_e_C_per_m2": 0.33, "largest_longitudinal_d_pC_per_N": 5.2, "largest_shear_d_pC_per_N": 9.2, "size_of_hydrostatic_d_pC_per_N": 0.0, "largest_longitudinal_g_mV_m_per_N": 54.7, "largest_thickness_coupling_k2_percent": 1.0, "largest_shear_thickness_coupling_k2_percent": 2.7, "largest_clamped_film_e31f_C_per_m2": 0.31, "largest_harvesting_figure_GPa": 1.0, "e_C_per_m2": {"e14": 0.28, "e36": 0.28}, "d_pC_per_N": {"d14": 9.2, "d36": 8.9}, "elastic_constants_GPa": {"C11": 80.7, "C12": 57.8, "C13": 58.9, "C33": 85.9, "C44": 30.7, "C66": 31.9}}, "structure": {"cell": {"a": 5.679, "c": 11.519}, "sites": [["Cu", "2a", 0, 0, 0], ["Cd", "4d", 0, 0.5, 0.25], ["In", "2b", 0, 0, 0.5], ["S", "8i", 0.2372, 0.2372, 0.1152]], "relaxed_in": "r²SCAN", "starting_structure": "a calculated one, made by putting other elements into a structure from the Materials Project or the Crystallography Open Database and relaxing it with the learned potential PET-OMat"}, "ground_state": {"method": "r²SCAN", "program": "dft", "energy_above_hull_meV_per_atom": 11, "magnetic_order": "none"}, "notes_on_the_results": {"notes": ["The longitudinal e is largest in size along (x, y, z) = (0.58, 0.58, 0.58), at +0.33 C/m². Of that, −0.71 comes from the electrons with the atoms held, and +1.04 from the atoms' shifts, to which the vibration at 238 cm⁻¹ (77% S and 13% Cd, by kinetic energy) gives +0.56.", "A plate's most nearly longitudinal thickness vibration has a coupling k² of up to 1.0%, with the plate's normal along (x, y, z) = (0.58, 0.58, 0.57). Along it, the static permittivity with the cell held is 10.5, and the stiffness against stretching is 108 GPa. A shear thickness vibration's k² is up to 2.7%, with the normal along the lattice's [110]. Its motion is along (x, y, z) = (0.00, 0.00, 1.00), with an e of 0.28 C/m² in size and a stiffness at zero field of 30.7 GPa. The static permittivity along that normal is 10.5.", "In a film that its substrate holds in the plane, the transverse coefficient e₃₁,f, which is the charge on its faces for a stretch in the plane, is up to 0.31 C/m² in size, with the film's normal along (x, y, z) = (0.58, 0.58, 0.57). With that normal, e₃₁,f is −0.31 C/m² for a stretch along (x, y, z) = (−0.40, −0.40, 0.82), against −0.30 for one across that. Of the −0.31, +0.67 comes from the electrons with the atoms held, and −0.98 from the atoms' shifts, to which the vibration at 238 cm⁻¹ (77% S and 13% Cd, by kinetic energy) gives −0.71. The harvesting figure e₃₁,f²/ε is up to 1.0 GPa, with the normal along (x, y, z) = (0.58, 0.58, 0.57), where the film's relative permittivity is 10.6.", "In size, the largest longitudinal d is 5.2 pC/N, along (x, y, z) = (0.58, 0.58, 0.58). The largest voltage coefficient g of a plate with electrodes on its faces, which is d over the free crystal's permittivity, both along its normal, is 54.7 mV m/N, along (x, y, z) = (0.58, 0.58, 0.58). The largest shear coefficient of any cut is 9.2 pC/N in size, with the field along a, and the shear in the plane normal to the field. The crystal isn't polar, so an equal pressure on all sides gives no polarisation."]}, "run_times": {"this_property": ["r²SCAN DFPT Γ-point phonons, permittivity and Born charges with their ground state (8 atoms, 200 k-points, 2,304-point k-mesh for the field's response in a reduced basis): 13 min on 16 vCPUs (AMD EPYC).", "r²SCAN single point with Berry-phase polarisation, 3 runs (8 atoms, 8×8×8 k-mesh): 48 to 66 s each on 4 vCPUs (AMD EPYC), summing to 3.0 min.", "r²SCAN single point with Berry-phase polarisation, 2 runs (8 atoms, 8×8×8 k-mesh): 27 to 63 s each on 16 vCPUs (AMD EPYC).", "Together these used 4.0 vCPU-hours."]}}